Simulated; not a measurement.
{"formula": "LiHgPd2F8", "space_group": "C2/m", "property": "Bader charges", "method": {"name": "r²SCAN, with Bader's analysis of the density", "program": "our DFT code", "known_error": "In our tests on over 100 crystals, our DFT code's and VASP's mean charges of an element differed by 0.01 e in the median, and by about 0.3 e at most, in perchlorates, where our DFT code's match a calculation with all the electrons."}, "notes": ["A Bader charge is not an oxidation state: in a salt it's usually smaller, and in an alloy it also counts how the atoms share the space.", "Our own script averages the atoms' charges, and gives any maximum of the density on a bond between two like atoms of a non-metal or metalloid to those atoms.", "The values leave out spin–orbit coupling.", "The remaining notes are on the crystal's structure and ground state.", "r²SCAN can choose the wrong magnetic order, or give one to a crystal that really has none."], "caution": "The crystal's structure or ground state is in some doubt; see the notes after the results.", "structure": {"cell": {"a": 6.908, "b": 6.549, "c": 7.109, "beta": 94.3}, "sites": [["Li", "2a", 0, 0, 0], ["Hg", "2c", 0, 0, 0.5], ["Pd", "4i", 0.4899, 0, 0.2347], ["F", "4i", 0.2973, 0, 0.0184], ["F", "4i", 0.3269, 0, 0.5346], ["F", "8j", 0.0071, 0.1998, 0.7702]], "relaxed_in": "r²SCAN", "starting_structure": "a calculated one from the Alexandria database"}, "values": {"mean_charges_e": {"Li": 0.93, "Hg": 1.37, "Pd": 1.42, "F": -0.64}, "mean_basin_volumes_Å3": {"Li": 3.2, "Hg": 18.2, "Pd": 14.5, "F": 13.8}}, "ground_state": {"method": "r²SCAN", "program": "our DFT code", "energy_above_hull_meV_per_atom": 60, "magnetic_order": "antiferromagnetic", "kind_of_order_is_decided_in_this_method": false}, "notes_on_the_results": {"notes": ["The remaining notes are on the crystal's structure and ground state.", "The magnetic order is undecided, since the lowest states are too close to rank with confidence.", "The gap depends on the order: in r²SCAN and on the same k-points, another state, with a net moment of 1.0 μB per formula unit, has a gap that is 0.07 eV narrower.", "Without a U, the gap in r²SCAN of a compound with moments on an open d shell can be several times too narrow."]}, "run_times": {"this_property": ["Our DFT code, r²SCAN single point with Bader charges (24 atoms, 128 k-points, spin-polarised): 51 s on 16 vCPUs (Intel Xeon)."]}}